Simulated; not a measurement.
{"material": "a (001) superlattice of rutile TiO₂ and SnO₂, with 7 and 1 planes of cations in turn, stress-free", "wanted": "its permittivity, soft modes and gap, as a capacitor's dielectric", "series": ["a (001) superlattice of rutile TiO₂ and SnO₂, stress-free: the number of planes of each changes", "a (001) superlattice of rutile TiO₂ and another oxide, with 7 and 1 planes of cations in turn, stress-free: that oxide changes", "a (hkl) superlattice of rutile TiO₂ and SnO₂, with 7 and 1 planes of cations in turn, stress-free: the layers' plane changes"], "method": "Plane-wave PAW DFT in VASP 6.6.1 (a patched build, r10), at 0 K and without spin, in a neutral periodic cell, Ti₁₄Sn₂O₃₂. It has a cutoff of 600 eV, mostly the GW potentials, a correction for Pulay stress, and 8 k-points, moved a quarter of a step off Γ. The learned potential PET-MAD searched for distortions from 34 shaken starts, and PBEsol relaxed its lowest 3 minima and went on from the lowest. Each functional relaxed the atoms and the lattice itself, and went on downhill wherever a vibration at Γ was unstable, alone or with a strain, whose stiffness was taken from the learned potential. So only distortions with this cell's period were tried. Force constants are by central differences: along all 141 directions in PBEsol, and along the soft and polar ones (24 in r²SCAN+rVV10 and 27 in the LDA) in the others, with PBEsol's between the rest. Optical permittivities and Born charges are by perturbation theory, which VASP doesn't have for meta-GGAs. So each permittivity that is labelled r²SCAN+rVV10 has that functional's structure and forces, but PBEsol's optical part and Born charges on that structure. For fields of 1 MV/cm, the atoms are relaxed at fixed strain under the field's forces on their zero-field Born charges, with the symmetry that the field leaves. Gaps are on a finer mesh through Γ. A hybrid's is for the r²SCAN+rVV10 structure, as PBEsol's gap there plus the hybrid's change from it on a coarse mesh. The dielectric-dependent hybrid is PBE0 with its share of exact exchange set to 1 over PBEsol's mean optical permittivity there.", "definitions": "Permittivities are relative and at fixed strain, for one domain with classical ions at 0 K, and have no part from moving walls, hopping defects or carriers. a, b and c are the conventional axes of the ideal rutile structure, as this cell deforms them. Where it shears them, values along a, b and c are along the three perpendicular directions that lie nearest to them. A mean is a third of the trace. A numerical range is for every force constant being 0.1 eV/Å² stiffer or softer, and a permittivity is given as over a value where a direction that carries a dipole is too flat to resolve. The permittivity between two fields is the change in electric displacement over the change in field, each applied to the relaxed cell. An axis's soft mode is the lowest transverse vibration that gives at least a tenth of the ions' permittivity along it, or else the one that gives most. Where several give about a tenth, a slight change in the forces can change which that is. A negative frequency is an imaginary one. A polar distortion is one that allows a polarisation which the ions on their ideal sites wouldn't, and may be only a dopant's off-centring. Shifts are from the nearest ideal sites, less the anions' mean shift. Their polarisation has no part from the electrons, and includes that of the atoms that move around a dopant or vacancy, which isn't ferroelectricity. Space groups hold within 0.012 Å, and coordinations are Hoppe's effective ones. A cell's framework is the bonds of the cations on Ti's sites, up to 1.3 times each one's mean length. The cell counts as its phase while it keeps most of the ideal framework's bonds, gains few others, and keeps roughly its shape, so it may be tilted, distorted, or rebuilt around a dopant.", "known_errors": ["Against measurements, where the first method is judged by marks that were set beforehand. In these checks alone, a cell with any polar distortion counts as having a 1/ε of 0, since none of the measured crystals is ferroelectric.", "1/ε of rutile, anatase, SnO₂ and GeO₂ at room temperature, in r²SCAN+rVV10, PBEsol and the LDA: 7 values are off by a mean 27%, 31% and 21%, or with signs −23%, −31% and −19% (mark 20%). That misses.", "1/ε of rutile, titanates and BaZrO₃ under 50 K, in r²SCAN+rVV10, PBEsol and the LDA: 6 values are off by a mean 32%, 49% and 31%, or with signs −27%, −49% and −2.7% (mark 20%). That misses.", "1/ε between undoped oxides or their axes, in r²SCAN+rVV10, PBEsol and the LDA: 20 changes are off by 23%, 24% and 26% of their mean size (mark 50%); the sign is right in 20, 20 and 20 of 20 (mark 80%). That passes. Scored again afterwards, with each polar cell's own permittivity: 20 changes are off by 24%, 26% and 26% of their mean size; the sign is right in 20, 19 and 20 of 20.", "SrTiO₃'s permittivity between ±1 MV/cm at room temperature, from a fit that is probably extrapolated, and which of two directions in rutile a field lowers more, in r²SCAN+rVV10, PBEsol and the LDA: 1 value is off by 39%, 54% and 17%, or with signs 39%, 54% and 17% (mark 30%); the sign is right in 1, 1 and 1 of 1 (mark 100%). That misses.", "Undoped oxides' soft modes at room temperature, in r²SCAN+rVV10, PBEsol and the LDA: 11 values are off by a mean 17%, 27% and 15%, or with signs −14%, −27% and −9% (mark 15%). That misses.", "Undoped oxides' lattice constants at room temperature, in r²SCAN+rVV10, PBEsol and the LDA: 12 values are off by a mean 0.2%, 0.3% and 1.2%, or with signs −0.2%, −0.3% and −1.2% (mark 0.5%). That passes.", "Undoped oxides' optical permittivity, which for the first method is PBEsol's on its structure, in r²SCAN+rVV10, PBEsol and the LDA: 7 values are off by a mean 15%, 16% and 15%, or with signs 15%, 16% and 15% (mark 10%). That misses.", "Undoped oxides' gaps, mostly optical ones, in HSE06, the dielectric-dependent hybrid, r²SCAN+rVV10, PBEsol and the LDA: 18 values are off by a mean 8%, 6%, 29%, 42% and 40%, or with signs −2.6%, 3.0%, −29%, −42% and −40% (mark 10%); 11 changes are off by 38%, 20%, 38%, 48% and 43% of their mean size (mark 50%); the sign is right in 10, 11, 10, 9 and 10 of 11 (mark 80%). That passes.", "No superlattice has a check against measurements.", "Undoped rutile TiO₂ is much too soft here. Its permittivity in r²SCAN+rVV10 is about 270 along a and 440 along c, against a measured 90 and 167 at room temperature, and 115 and 251 at 4 K (Samara and Peercy). So it probably turns polar too readily with strain or dopants. In PBEsol even the stress-free crystal distorts, by its vibration at (½, ½, ¼), which the real one doesn't.", "A ferroelectric cell's permittivity is that of one frozen domain. So a dopant or strain that makes it more polar can lower it here, and yet raise it at room temperature, by bringing the Curie point nearer. No such permittivity has a check against measurements.", "A finer k-mesh moved a soft mode's force constant by up to 0.1 eV/Å² in rutile, anatase and SrTiO₃, which is about 3% of a permittivity of 100, and 30% of one of 1,000. Equivalent axes can differ by as much. Four cases were repeated whole on finer meshes, which moved their gaps by under 1%.", "In the first 63 repeats in Quantum ESPRESSO, with other potentials, PBEsol's 1/ε differed by a median 3%. Soft crystals differed more: KTaO₃'s permittivity was about 330 here and 2,500 there, and BaO's 109 and 75.", "The learned potential slightly favours polar forms. Of the first 135 cells that were searched again from another seed, two ended lower, by 1 and 4 meV per formula unit. "], "static_permittivity_normal_to_the_layers": {"r²SCAN+rVV10": 207, "PBEsol": 264, "LDA": 197}, "static_permittivity_along_a_b_c": {"r²SCAN+rVV10": [202, 202, 207], "PBEsol": [200, 200, 264], "LDA": [221, 221, 197]}, "mean_static_permittivity": {"r²SCAN+rVV10": 203, "PBEsol": 222, "LDA": 213}, "principal_static_permittivities": {"r²SCAN+rVV10": [197, 206, 207], "PBEsol": [158, 243, 264], "LDA": [194, 197, 248]}, "optical_permittivity_along_a_b_c": {"PBEsol on the r²SCAN+rVV10 structure": [6.8, 6.8, 8.0], "PBEsol": [6.68, 6.68, 7.94], "LDA": [6.89, 6.89, 8.05]}, "normal to the layers": {"static_permittivity's_numerical_range": {"r²SCAN+rVV10": [192, 224], "PBEsol": [238, 297], "LDA": [185, 212]}, "permittivity_between_fields_of_±1_MV_per_cm": {"r²SCAN+rVV10": 178, "PBEsol": 206, "LDA": 170}, "polarisation_gained_in_each_field_uC_per_cm2": {"r²SCAN+rVV10": [15.66, 15.66], "PBEsol": [18.15, 18.15], "LDA": [14.92, 14.92]}, "energy_stored_in_each_field_J_per_cm3": {"r²SCAN+rVV10": [7.26, 7.26], "PBEsol": [8.16, 8.16], "LDA": [6.9, 6.9]}}, "soft_mode_along_a_b_c_per_cm": {"r²SCAN+rVV10": [56, 56, 82], "PBEsol": [53, 53, 72], "LDA": [55, 55, 83]}, "its_share_of_the_ions'_permittivity": {"r²SCAN+rVV10": [0.29, 0.29, 0.67], "PBEsol": [0.19, 0.19, 0.72], "LDA": [0.37, 0.37, 0.16]}, "the_cell's_lowest_and_highest_optical_vibration_per_cm": {"PBEsol": [38, 788]}, "gap_eV": {"r²SCAN+rVV10": 2.27, "PBEsol": 1.91, "LDA": 1.85, "HSE06": 3.48, "dielectric-dependent hybrid": 3.18}, "dielectric-dependent_hybrid's_share_of_exact_exchange": 0.139, "space_group": {"r²SCAN+rVV10": "Pmna", "PBEsol": "Pmna", "LDA": "Pmna"}, "a_b_c_A": {"r²SCAN+rVV10": [4.608, 4.608, 2.984], "PBEsol": [4.621, 4.621, 2.976], "LDA": [4.576, 4.576, 2.955]}, "angles_deg": {"r²SCAN+rVV10": [90.0, 90.0, 90.2], "PBEsol": [90.0, 90.0, 90.3], "LDA": [90.0, 90.0, 90.0]}, "volume_per_formula_unit_A3": {"r²SCAN+rVV10": 31.69, "PBEsol": 31.77, "LDA": 30.93}, "mean_polar_shift_of_Ti_along_a_b_c_A": {"r²SCAN+rVV10": [0.0, 0.0, 0.0], "PBEsol": [0.0, 0.0, 0.0], "LDA": [0.0, 0.0, 0.0]}, "what_explains_them_in_r²SCAN+rVV10": {"by_element": {"Ti": {"mean_bond_A": 1.954, "shortest_bond_A": 1.899, "coordination": 5.9, "largest_shift_A": 0.11, "mean_PBEsol_born_charge_along_a_b_c_e": [6.09, 6.09, 7.26]}, "Sn": {"mean_bond_A": 2.047, "shortest_bond_A": 2.037, "coordination": 6.0, "largest_shift_A": 0.0, "mean_PBEsol_born_charge_along_a_b_c_e": [4.64, 4.64, 5.7]}, "O": {"largest_shift_A": 0.1, "mean_PBEsol_born_charge_along_a_b_c_e": [-2.95, -2.95, -3.53]}}, "framework's_bonds": {"ideal": 96, "lost": 0, "new": 0}, "valence_edge": {"over_the_mean_potential_at_the_oxygen_cores_eV": 122.76, "elements'_shares": {"O": 0.98}}, "conduction_edge": {"over_the_mean_potential_at_the_oxygen_cores_eV": 125.03, "elements'_shares": {"Ti": 0.93, "O": 0.05}}}, "changes": {"from": "rutile TiO₂, stress-free", "1000 over the mean static permittivity": {"r²SCAN+rVV10": 1.8, "PBEsol": 2.4, "LDA": 0.6, "methods_agree_on_the_sign": "yes"}, "the gap, in eV": {"r²SCAN+rVV10": 0.06, "PBEsol": 0.04, "LDA": 0.01, "HSE06": 0.08, "dielectric-dependent hybrid": 0.18, "methods_agree_on_the_sign": "too close to tell"}}, "r²SCAN+rVV10_structure": {"cell_A": [[4.601, 4.601, 0.0], [4.615, -4.615, 0.0], [0.0, 0.0, -11.938]], "fractional_positions": {"Ti": "0.0000 0.5147 0.8697; 0.0000 0.5000 0.6250; 0.0000 0.4853 0.3803; 0.5000 0.9853 0.8697; 0.0000 0.0111 0.7489; 0.5000 0.0000 0.6250; 0.0000 0.9889 0.5011; 0.5000 0.0147 0.3803; 0.0000 0.9918 0.2532; 0.0000 0.0082 0.9968; 0.5000 0.4889 0.7489; 0.5000 0.5111 0.5011; 0.5000 0.5082 0.2532; 0.5000 0.4918 0.9968", "Sn": "0.0000 0.5000 0.1250; 0.5000 0.0000 0.1250", "O": "0.0000 0.1956 0.8720; 0.0000 0.8057 0.8719; 0.1953 0.5001 0.7480; 0.0000 0.1955 0.6249; 0.0000 0.8045 0.6251; 0.1953 0.4999 0.5020; 0.0000 0.1943 0.3781; 0.0000 0.8044 0.3780; 0.2002 0.5000 0.2578; 0.0000 0.1879 0.1250; 0.0000 0.8121 0.1250; 0.2002 0.5000 0.9922; 0.5000 0.3044 0.8720; 0.3047 0.9999 0.7480; 0.6953 0.9999 0.7480; 0.5000 0.3045 0.6249; 0.3047 0.0001 0.5020; 0.6953 0.0001 0.5020; 0.5000 0.3057 0.3781; 0.2998 0.0000 0.2578; 0.7002 0.0000 0.2578; 0.5000 0.3121 0.1250; 0.2998 0.0000 0.9922; 0.7002 0.0000 0.9922; 0.5000 0.6943 0.8719; 0.5000 0.6955 0.6251; 0.5000 0.6956 0.3780; 0.5000 0.6879 0.1250; 0.8047 0.5001 0.7480; 0.8047 0.4999 0.5020; 0.7998 0.5000 0.2578; 0.7998 0.5000 0.9922"}}, "run_times": ["a search with the learned potential PET-MAD, 3 runs (24 to 48 atoms): 56 to 344 s each on 16 vCPUs (AMD EPYC).", "PBEsol relaxation in VASP, 6 runs (48 atoms): 359 to 1,243 s each on 32 vCPUs (AMD EPYC, Intel Xeon).", "PBEsol forces on displaced atoms in VASP, 5 runs (48 atoms): 1,037 to 2,371 s each on 32 vCPUs (AMD EPYC, Intel Xeon).", "r²SCAN+rVV10 relaxation in VASP, 2 runs (48 atoms): 938 to 2,734 s each on 32 vCPUs (Intel Xeon).", "PBEsol permittivity and Born charges by perturbation theory in VASP, 2 runs (48 atoms): 4,442 to 6,388 s each on 32 vCPUs (AMD EPYC, Intel Xeon).", "r²SCAN+rVV10 forces on displaced atoms in VASP, 5 runs (48 atoms): 1,572 to 1,900 s each on 32 vCPUs (AMD EPYC).", "r²SCAN+rVV10 relaxation under constant forces in VASP, 2 runs (48 atoms): 2,325 to 2,375 s each on 32 vCPUs (AMD EPYC).", "r²SCAN+rVV10 levels on a fine mesh in VASP (48 atoms): 682 s on 32 vCPUs (AMD EPYC).", "PBEsol relaxation under constant forces in VASP, 2 runs (48 atoms): 821 to 1,249 s each on 32 vCPUs (AMD EPYC).", "PBEsol levels on a fine mesh in VASP, 2 runs (48 atoms): 291 to 635 s each on 32 vCPUs (AMD EPYC).", "LDA relaxation in VASP, 2 runs (48 atoms): 428 to 1,363 s each on 32 vCPUs (AMD EPYC).", "LDA forces on displaced atoms in VASP, 3 runs (48 atoms): 1,158 to 1,727 s each on 32 vCPUs (AMD EPYC).", "LDA permittivity and Born charges by perturbation theory in VASP (48 atoms): 5,745 s on 32 vCPUs (AMD EPYC).", "LDA relaxation under constant forces in VASP (48 atoms): 1,160 s on 32 vCPUs (Intel Xeon).", "LDA levels on a fine mesh in VASP (48 atoms): 655 s on 32 vCPUs (AMD EPYC).", "HSE06 single point in VASP, 3 runs (24 to 48 atoms): 648 to 1,968 s each on 32 vCPUs (AMD EPYC, Intel Xeon).", "dielectric-dependent hybrid single point in VASP (48 atoms): 934 s on 32 vCPUs (AMD EPYC).", "PBEsol relaxation in VASP, 6 runs (24 atoms): 154 to 585 s each on 16 vCPUs (AMD EPYC, Intel Xeon).", "PBEsol forces on displaced atoms in VASP, 9 runs (24 atoms): 512 to 931 s each on 16 vCPUs (AMD EPYC, Intel Xeon).", "r²SCAN+rVV10 relaxation in VASP, 3 runs (24 atoms): 811 to 1,492 s each on 16 vCPUs (AMD EPYC).", "PBEsol permittivity and Born charges by perturbation theory in VASP, 2 runs (24 atoms): 1,226 to 1,533 s each on 16 vCPUs (AMD EPYC).", "r²SCAN+rVV10 forces on displaced atoms in VASP, 4 runs (24 atoms): 730 to 854 s each on 16 vCPUs (Intel Xeon).", "LDA relaxation in VASP, 2 runs (24 atoms): 320 to 877 s each on 16 vCPUs (AMD EPYC).", "LDA forces on displaced atoms in VASP, 2 runs (24 atoms): 286 to 532 s each on 16 vCPUs (AMD EPYC, Intel Xeon).", "PBEsol levels on a fine mesh in VASP, 2 runs (24 atoms): 229 to 295 s each on 16 vCPUs (AMD EPYC, Intel Xeon)."]}